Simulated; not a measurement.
{"material": "amorphous Si₅₆Mg₄₄ oxide", "family": "silicate glasses and oxynitrides", "design": {"base": "Si", "second": "Mg", "second_percent": 44, "third": null, "third_percent": 0, "fourth": null, "fourth_percent": 0, "nitrogen": 0}, "nominal_atomic_percent": {"Mg": 17.19, "O": 60.94, "Si": 21.88}, "method": "One cell of this glass, which learned potentials quenched from the melt and DFT then relaxed. One cell's values scatter about the glass's. Springs kept the hot anions from pairing. So fast a quench leaves more disorder than a real glass has, and the composition may really crystallise or unmix. VASP then calculated the cells in r²SCAN+rVV10 at one k-point, without spin. A cell counts as relaxed if no force is over 0.15 eV/Å. A learned potential proposes how the ions follow a strain or a field, and directions in which it slides are pinned. That can leave one cell's modulus a fifth too high. The moduli are Voigt's averages, an upper bound. Neighbours are counted within 1.32 times the cation's usual distance to its three nearest anions, and their means are over the cations. The mean bond length averages each kind of bond's median. The formation energy is from the elements' crystals and molecules, whose runs had their own cutoff and k-meshes, with no correction. The electrons' responses are plain r²SCAN's. The spectrum is of independent electrons on a finer mesh, with the empty bands raised by HSE06's shift. Tauc's line is fitted where α is 30,000 to 200,000 per cm, and no gap is given where it ends well below the cells' lowest transitions. The index is at 633 nm, from ε∞ in a finite field, with that spectrum's dispersion.", "check_against_measurements": {"summary": "Against measurements on dense films and bulk glasses of oxides and oxynitrides, this method's mean error, and its root-mean-square error in a change, were: density 1% low and 5% (45 cases); Young's modulus 18% low and 21% (29 cases); index 1% high and 3% (34 cases); dielectric constant κ 3% low and 37% (76 cases); Tauc gap 13% low and 23% (31 cases, and 1 with no value). Over amorphous materials of all sorts, they were 1% high and 2% for 50 bond lengths, and 1% high and 13% for 53 coordination numbers. No formation energy or thermal conductivity was compared.", "properties": {"density": {"bar": "met", "least_change_taken_as_resolved": "12%"}, "Young's modulus": {"bar": "missed, with an error in a change of 21% (23% among films), against a bar of 11% and 64% for predicting no change", "least_change_taken_as_resolved": "26%"}, "refractive index": {"bar": "missed, with an error in a change of 4.1% among films, against a bar of 3.5% and 19% for predicting no change", "least_change_taken_as_resolved": "7%"}, "dielectric constant κ": {"bar": "missed, with an error in a change of 37% (45% among films), against a bar of 15% and 90% for predicting no change", "least_change_taken_as_resolved": "57%"}, "Tauc gap": {"bar": "missed, with an error in a change of 23%, against a bar of 9% and 39% for predicting no change", "least_change_taken_as_resolved": "26%"}, "mean bond length": {"bar": "missed, with an error in a change of 2.7% among films, against a bar of 2% and 22% for predicting no change", "least_change_taken_as_resolved": "4%"}, "mean coordination number": {"bar": "missed, with an error in a change of 13% (15% among films), against a bar of 10% and 69% for predicting no change", "least_change_taken_as_resolved": "17%"}}}, "atoms_in_the_cell": {"Mg": 17, "O": 61, "Si": 22}, "density_g_per_cm3": 2.744, "youngs_modulus_gpa": 81.254, "mean_coordination": 4.333, "mean_bond_length_angstrom": 1.815, "formation_energy_ev_per_atom": -2.991, "static_dielectric_constant": 6.731, "refractive_index": 1.583, "tauc_gap_ev": 6.099, "bulk_modulus_gpa": 66.242, "shear_modulus_gpa": 31.359, "electronic_dielectric_constant": 2.473, "hse06_gap_between_levels_at_gamma_ev": 5.674, "failures": [], "structure_from_the_learned_potential": {"cubic_cell_side_angstrom": 10.712, "positions_angstrom": {"Mg": [[7.551, 2.01, 4.565], [8.879, 3.553, 6.818], [7.187, 9.715, 3.264], [3.118, 1.042, 7.02], [8.333, 2.678, 9.867], [10.654, 8.779, 1.369], [8.883, 0.385, 6.926], [1.752, 10.063, 3.351], [5.45, 7.214, 10.337], [3.357, 3.289, 4.787], [1.436, 4.632, 6.492], [1.416, 5.155, 3.469], [8.445, 6.27, 10.379], [5.292, 0.913, 9.883], [7.666, 7.298, 5.687], [0.02, 8.512, 5.178], [7.35, 8.521, 8.473]], "O": [[1.927, 7.139, 10.274], [5.61, 10.114, 4.518], [7.844, 7.969, 3.665], [5.951, 6.781, 2.163], [7.182, 3.551, 5.662], [4.13, 1.929, 8.558], [7.688, 3.07, 2.585], [6.904, 8.861, 6.514], [3.82, 5.742, 1.291], [10.491, 9.458, 3.239], [3.901, 7.647, 6.262], [0.682, 7.238, 7.882], [8.392, 0.465, 3.574], [7.753, 3.836, 8.431], [5.275, 3.687, 1.767], [2.855, 4.497, 8.924], [7.022, 0.757, 6.223], [9.96, 10.29, 5.535], [4.622, 10.104, 6.999], [9.581, 2.02, 7.867], [1.941, 6.11, 5.192], [6.907, 5.866, 4.475], [1.292, 0.826, 7.625], [9.42, 2.502, 5.141], [6.706, 5.778, 6.885], [3.906, 10.67, 0.05], [3.793, 7.258, 3.656], [9.58, 7.217, 5.992], [2.907, 3.955, 2.98], [4.741, 4.563, 5.117], [9.038, 9.734, 8.321], [0.973, 2.858, 9.337], [8.765, 6.826, 8.463], [6.58, 9.931, 1.543], [2.717, 8.797, 8.33], [6.5, 5.684, 9.749], [3.029, 3.285, 0.452], [8.906, 4.068, 0.407], [3.752, 1.299, 4.878], [6.669, 2.001, 0.315], [2.904, 3.24, 6.737], [3.693, 10.462, 2.743], [10.187, 3.777, 2.873], [4.169, 8.257, 1.15], [6.784, 10.33, 9.601], [5.239, 8.007, 8.583], [0.975, 4.844, 0.208], [7.27, 7.992, 10.522], [1.824, 9.512, 1.475], [5.774, 1.517, 3.051], [0.495, 9.168, 9.746], [1.135, 3.573, 4.791], [8.338, 5.672, 2.286], [5.19, 4.217, 7.953], [10.146, 7.041, 0.446], [10.316, 4.965, 7.142], [10.316, 0.858, 9.87], [1.249, 6.599, 2.197], [1.945, 8.748, 4.826], [9.036, 9.751, 0.351], [0.327, 1.217, 3.62]], "Si": [[0.299, 1.62, 8.559], [9.96, 6.532, 7.428], [4.651, 0.552, 3.781], [3.739, 4.131, 1.644], [7.271, 6.591, 3.082], [3.816, 3.441, 8.072], [9.87, 0.056, 4.0], [6.584, 4.926, 8.349], [6.077, 10.18, 6.141], [1.455, 8.073, 9.039], [4.332, 7.001, 2.188], [6.345, 2.495, 1.801], [7.332, 9.573, 0.216], [4.142, 8.564, 7.587], [0.902, 6.397, 0.647], [8.828, 4.13, 1.989], [9.851, 10.037, 9.649], [3.391, 9.756, 1.188], [1.934, 3.861, 10.105], [6.215, 4.806, 5.557], [2.872, 7.423, 5.014], [10.629, 2.759, 4.146]]}}, "structure_relaxed_by_dft": {"cubic_cell_side_angstrom": 10.669, "positions_angstrom": {"Mg": [[7.516, 2.006, 4.542], [8.831, 3.533, 6.779], [7.156, 9.672, 3.241], [3.096, 1.04, 6.983], [8.3, 2.647, 9.791], [10.61, 8.728, 1.379], [8.839, 0.366, 6.91], [1.742, 10.054, 3.344], [5.426, 7.179, 10.315], [3.322, 3.28, 4.769], [1.428, 4.631, 6.478], [1.401, 5.144, 3.464], [8.403, 6.225, 10.344], [5.268, 0.91, 9.825], [7.634, 7.268, 5.646], [0.033, 8.465, 5.156], [7.328, 8.462, 8.444]], "O": [[1.931, 7.088, 10.235], [5.588, 10.069, 4.504], [7.83, 7.936, 3.631], [5.926, 6.759, 2.126], [7.123, 3.535, 5.63], [4.12, 1.924, 8.515], [7.677, 3.05, 2.57], [6.894, 8.829, 6.486], [3.794, 5.718, 1.274], [10.45, 9.403, 3.236], [3.911, 7.609, 6.243], [0.674, 7.199, 7.857], [8.352, 0.464, 3.558], [7.726, 3.833, 8.385], [5.272, 3.691, 1.772], [2.857, 4.502, 8.901], [6.993, 0.773, 6.212], [9.915, 10.238, 5.526], [4.609, 10.068, 6.981], [9.52, 2.002, 7.854], [1.918, 6.107, 5.179], [6.872, 5.837, 4.433], [1.276, 0.802, 7.593], [9.379, 2.491, 5.124], [6.678, 5.778, 6.843], [3.876, 10.635, 0.021], [3.794, 7.238, 3.649], [9.539, 7.175, 5.957], [2.881, 3.933, 2.963], [4.683, 4.583, 5.084], [9.013, 9.679, 8.299], [0.975, 2.858, 9.279], [8.707, 6.787, 8.428], [6.515, 9.906, 1.533], [2.709, 8.762, 8.297], [6.463, 5.651, 9.727], [3.044, 3.239, 0.441], [8.891, 4.027, 0.38], [3.729, 1.293, 4.867], [6.642, 1.99, 0.302], [2.878, 3.231, 6.714], [3.678, 10.429, 2.722], [10.165, 3.764, 2.858], [4.137, 8.231, 1.135], [6.767, 10.296, 9.545], [5.235, 7.969, 8.561], [0.989, 4.8, 0.248], [7.244, 7.957, 10.493], [1.8, 9.487, 1.471], [5.752, 1.519, 3.046], [0.502, 9.125, 9.731], [1.138, 3.569, 4.787], [8.313, 5.643, 2.248], [5.169, 4.219, 7.888], [10.101, 6.997, 0.435], [10.265, 4.928, 7.117], [10.284, 0.858, 9.856], [1.242, 6.594, 2.205], [1.959, 8.744, 4.822], [8.994, 9.717, 0.376], [0.341, 1.204, 3.615]], "Si": [[0.294, 1.608, 8.53], [9.909, 6.496, 7.398], [4.631, 0.55, 3.767], [3.728, 4.109, 1.635], [7.246, 6.561, 3.045], [3.804, 3.436, 8.036], [9.827, 0.047, 3.991], [6.557, 4.924, 8.308], [6.056, 10.145, 6.125], [1.453, 8.034, 9.01], [4.305, 6.978, 2.173], [6.328, 2.484, 1.791], [7.292, 9.542, 0.217], [4.138, 8.529, 7.567], [0.902, 6.36, 0.655], [8.812, 4.102, 1.962], [9.816, 9.994, 9.632], [3.364, 9.729, 1.17], [1.94, 3.836, 10.071], [6.165, 4.8, 5.525], [2.872, 7.405, 5.002], [10.598, 2.747, 4.136]]}}, "run_times": ["melt and quench on the learned potential PET-MAD-S 1.6, 4 runs (100 to 102 atoms): 5,545 to 8,483 s each on 4 vCPUs (AMD EPYC).", "r²SCAN+rVV10 relaxation in VASP, 6 runs (100 to 102 atoms): 176 to 380 s each on 16 vCPUs (AMD EPYC, Intel Xeon).", "r²SCAN response to a field in VASP, 4 runs (100 to 102 atoms): 660 to 956 s each on 16 vCPUs (AMD EPYC).", "r²SCAN+rVV10 force constants in VASP, 4 runs (100 to 102 atoms): 433 to 696 s each on 16 vCPUs (AMD EPYC, Intel Xeon).", "r²SCAN+rVV10 elastic constants in VASP, 6 runs (100 to 102 atoms): 615 to 2,282 s each on 16 vCPUs (AMD EPYC, Intel Xeon).", "HSE06 levels in VASP, 4 runs (100 to 102 atoms): 110 to 140 s each on 16 vCPUs (AMD EPYC, Intel Xeon).", "r²SCAN optical spectrum in VASP, 4 runs (100 to 102 atoms): 346 to 612 s each on 16 vCPUs (AMD EPYC, Intel Xeon).", "melt and quench on the learned potential PET-MAD-S 1.6 (with VASP's single points, to correct its pressure), 2 runs (100 atoms): 5,163 to 6,474 s each on 4 vCPUs (AMD EPYC, Intel Xeon)."]}